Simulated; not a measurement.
{"formula": "BiOF", "space_group": "P4/nmm", "property": "phonon spectrum", "method": {"name": "harmonic phonons by finite displacements in r²SCAN", "program": "The DFT code for the forces and phonopy 4.13 for the interpolation, with our own scripts for the force constants and sums", "known_error": "In our tests of r²SCAN on insulators without moments, the highest optical frequency at Γ, without any longitudinal shift, was typically 1.3% from the measured one (91 crystals) and the entropy at 298 K 1.2% (62), with nine in ten within about 6 and 4%, but one soft polar mode was 30% too low."}, "notes": ["The force constants are from frozen waves at 10 distinct wavevectors, on a superlattice that is at least 15 Å across.", "The LO–TO splitting is from Born charges and ε∞ found by perturbation theory with r²SCAN.", "The optical frequencies at Γ are without the shift of the longitudinal modes.", "The sums over the modes are given whether or not the crystal survives to each temperature, and leave out anharmonicity and thermal expansion.", "An instability between the calculated wavevectors could be missed, as could a weak one to a uniform strain.", "The Debye temperature is that of a Debye spectrum with the same mean frequency, and can lie far from the usual one, which rests on the sound waves.", "The dispersion's lines are in the reciprocal axes of the conventional cell, and run from Γ up to the wave that doubles the primitive cell. A point with * is interpolated, which is least sure for the lowest branches, and can make a real mode imaginary. At ζ = 0 the longitudinal modes have their shift for that direction.", "The vibrations are calculated without spin–orbit coupling, which can shift them with such heavy atoms.", "The remaining notes are on the crystal's structure and ground state.", "A crystal with this formula and space group has been made, but this one began from another, predicted structure, and needn't have the same arrangement of atoms.", "With spin–orbit coupling a gap in r²SCAN is usually too narrow, so it needn't be nearer the real one than the gap without."], "structure": {"origin_choice": 2, "cell": {"a": 3.979, "c": 5.764}, "sites": [["Bi", "2c", 0.25, 0.25, 0.2152], ["O", "2a", 0.75, 0.25, 0], ["F", "2b", 0.75, 0.25, 0.5]], "relaxed_in": "r²SCAN", "starting_structure": "a calculated one from the Open Quantum Materials Database"}, "values": {"has_imaginary_modes": false, "highest_frequency_cm-1": 512, "optical_frequencies_at_gamma_cm-1": [61, 61, 106, 106, 134, 137, 176, 213, 213, 230, 230, 384, 396, 396, 476], "highest_longitudinal_frequency_at_gamma_cm-1": 512, "frequencies_at_zone_boundary_cm-1": {"Z": [39, 39, 64, 64, 97, 97, 107, 145, 145, 145, 212, 284, 284, 365, 367, 389, 389, 512], "M": [54, 54, 78, 78, 106, 106, 177, 177, 180, 180, 218, 218, 231, 231, 247, 247, 499, 499], "R": [56, 56, 61, 61, 128, 128, 150, 150, 157, 157, 214, 214, 351, 351, 357, 357, 445, 445], "X": [57, 57, 89, 89, 112, 112, 143, 143, 176, 176, 204, 204, 344, 344, 353, 353, 456, 456], "A": [78, 78, 110, 110, 120, 120, 149, 149, 184, 184, 226, 226, 239, 239, 249, 249, 492, 492]}, "dispersion_cm-1": {"(ζ, 0, 0)": {"ζ = 0": [0, 0, 0, 61, 61, 106, 134, 137, 174, 176, 213, 213, 230, 384, 396, 396, 476, 479], "ζ = 1/8*": [23, 29, 49, 61, 75, 116, 135, 141, 165, 172, 210, 221, 244, 378, 389, 392, 475, 475], "ζ = 1/4*": [46, 47, 61, 89, 101, 137, 138, 139, 145, 171, 202, 228, 278, 367, 371, 381, 465, 471], "ζ = 3/8*": [54, 59, 70, 102, 109, 122, 141, 141, 158, 189, 190, 219, 314, 356, 359, 366, 455, 464], "ζ = 1/2": [57, 57, 89, 89, 112, 112, 143, 143, 176, 176, 204, 204, 344, 344, 353, 353, 456, 456]}, "(ζ, ζ, 0)": {"ζ = 0": [0, 0, 0, 61, 61, 106, 134, 137, 174, 176, 213, 213, 230, 384, 396, 396, 476, 479], "ζ = 1/8*": [29, 29, 60, 73, 89, 107, 135, 145, 165, 183, 207, 224, 225, 372, 382, 387, 473, 482], "ζ = 1/4": [52, 53, 65, 96, 120, 129, 133, 145, 150, 188, 198, 200, 232, 334, 349, 358, 475, 490], "ζ = 3/8*": [49, 58, 68, 99, 112, 145, 146, 152, 165, 165, 199, 214, 220, 265, 300, 307, 490, 497], "ζ = 1/2": [54, 54, 78, 78, 106, 106, 177, 177, 180, 180, 218, 218, 231, 231, 247, 247, 499, 499]}, "(0, 0, ζ)": {"ζ = 0": [0, 0, 0, 61, 61, 106, 106, 137, 176, 213, 213, 230, 230, 365, 384, 396, 396, 512], "ζ = 1/8*": [10, 10, 33, 60, 60, 107, 107, 149, 174, 190, 190, 250, 250, 365, 382, 395, 395, 512], "ζ = 1/4*": [21, 21, 59, 59, 65, 106, 106, 165, 165, 166, 176, 269, 269, 365, 377, 393, 393, 512], "ζ = 3/8*": [33, 33, 61, 61, 92, 101, 101, 150, 150, 154, 201, 280, 280, 365, 370, 390, 390, 512], "ζ = 1/2": [39, 39, 64, 64, 97, 97, 107, 145, 145, 145, 212, 284, 284, 365, 367, 389, 389, 512]}}, "density_of_states": {"bin_width_cm-1": 40, "percent_of_modes": [1, 17, 10, 19, 13, 8, 4, 4, 8, 6, 1, 5, 5]}, "mean_frequency_cm-1": 210, "mean_frequency_by_element_cm-1": {"Bi": 99, "O": 342, "F": 189}, "debye_temperature_of_the_mean_frequency_K": 403, "widest_gap_cm-1": 0, "zero_point_energy_meV_per_atom": 39.1, "vibrational_free_energy_meV_per_atom": {"50 K": 38, "100 K": 35, "200 K": 17, "298 K": -11, "600 K": -137, "1000 K": -363}, "vibrational_entropy_J_per_K_mol_atoms": {"50 K": 3.8, "100 K": 11.0, "200 K": 22.8, "298 K": 31.3, "600 K": 47.7, "1000 K": 60.3}, "isochoric_heat_capacity_J_per_K_mol_atoms": {"50 K": 6.9, "100 K": 13.8, "200 K": 20.1, "298 K": 22.4, "600 K": 24.2, "1000 K": 24.7}, "isochoric_specific_heat_at_298_K_J_per_g_K": 0.275, "mean_on_site_force_constant_N_per_m": {"Bi": 163, "O": 121, "F": 47}, "rms_displacement_along_one_axis_at_298_K_Å": {"Bi": 0.085, "O": 0.093, "F": 0.132}, "rms_displacement_along_one_axis_at_0_K_Å": {"Bi": 0.032, "O": 0.061, "F": 0.074}, "rms_displacement_by_axis_at_298_K_Å": {"Bi": {"c": 0.08, "perpendicular to c": 0.087}, "O": {"c": 0.095, "perpendicular to c": 0.091}, "F": {"c": 0.132, "perpendicular to c": 0.132}}}, "ground_state": {"method": "r²SCAN", "program": "dft", "energy_above_hull_meV_per_atom": 23, "magnetic_order": "none"}, "notes_on_the_results": {"notes": ["The zone's boundary is listed only where a wave doubles the cell. The softest mode there has 96% of its kinetic energy on Bi, and moves the atoms mostly perpendicular to c. Bi moves furthest.", "The spectrum has no gap wider than 6 cm⁻¹.", "The remaining notes are on the crystal's structure and ground state.", "The crystal lies 23 meV per atom above another structure of this formula, one built by analogy with a form of ScOF, in space group Pbcm.", "Without spin–orbit coupling, a wide gap in r²SCAN of an oxide of Bi is typically within about 10% of the measured edge of absorption."]}, "run_times": {"this_property": ["r²SCAN single point, 19 runs: from 16 s (6 atoms, 256 k-points) to 70 s (12 atoms, 128 k-points) on 4 vCPUs (Intel Xeon), summing to 12 min.", "r²SCAN single point, 17 runs (24 atoms, 64 k-points): 9 to 40 s each on 16 vCPUs, summing to 6.8 min.", "r²SCAN DFPT permittivity and Born charges with their ground state (6 atoms, 96 k-points, further k-points of its own for the field's response): 15 s on 4 vCPUs (Intel Xeon).", "phonopy, phonon spectrum and thermal properties from given force constants (6 atoms): 2 s on 4 vCPUs (AMD EPYC).", "phonopy, phonon density of states from given force constants (6 atoms): 2 s on 4 vCPUs (AMD EPYC).", "phonopy, phonon dispersion from given force constants (6 atoms): 2 s on 4 vCPUs (AMD EPYC).", "Together these used 2.7 vCPU-hours."]}}